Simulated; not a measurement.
{"formula": "Li2C6H4O8S2·2H2O", "space_group": "P-1", "property": "shifts of the vibrations at Γ with pressure", "method": {"name": "harmonic modes at Γ, from force constants by displacements in r²SCAN+rVV10, in cells with 2% less and more volume, with the shape and atoms relaxed", "program": "The DFT code, with our own scripts for the modes and their slopes", "known_error": "In our tests on 14 insulators without moments, half of 62 measured slopes, all under 10 cm⁻¹ per GPa, were met within 0.4, and nine in ten within 1.1."}, "notes": ["A Grüneisen parameter is −d ln ν/d ln V, and a slope is that times the frequency over the bulk modulus, both at zero pressure and 0 K.", "In our tests, two codes' Grüneisen parameters differed by up to 0.15 for lines above 170 cm⁻¹, and mostly by up to 0.4 for those from 90 to 150, and none under 90 was compared. For a line near 90 cm⁻¹ that pressure softens fast, they were −5.9 and −4.4.", "Polar modes are taken at their transverse frequencies.", "The cell's angles change too, so the axes' changes needn't add up to the volume's.", "The remaining notes are on the crystal's structure and ground state.", "The gap in r²SCAN+rVV10 is typically 20 to 30% too narrow, by our tests."], "caution": "Some of these results are doubtful; see the notes after them.", "values": {"highest_mode_slope_cm-1_per_GPa": -20.9, "highest_mode_gruneisen_parameter": -0.15, "least_gruneisen_parameter_of_modes_from_50_cm-1": -0.54, "modes": [{"frequency_cm-1": 72, "symmetry": "Ag", "allowed_in": "Raman", "gruneisen_parameter": 0.0, "slope_cm-1_per_GPa": 0.0, "kinetic_energy_and_motion": "O 68%, S 20%; turns C₆H₄O₈S₂ groups"}, {"frequency_cm-1": 86, "symmetry": "Ag", "allowed_in": "Raman", "gruneisen_parameter": 1.6, "slope_cm-1_per_GPa": 5.5, "kinetic_energy_and_motion": "O 64%; turns C₆H₄O₈S₂ groups"}, {"frequency_cm-1": 117, "symmetry": "Au", "allowed_in": "infrared", "gruneisen_parameter": 1.9, "slope_cm-1_per_GPa": 8.8, "kinetic_energy_and_motion": "O 57%, C 35%; bends C₆H₄O₈S₂ groups"}, {"frequency_cm-1": 122, "symmetry": "Ag", "allowed_in": "Raman", "gruneisen_parameter": 1.1, "slope_cm-1_per_GPa": 5.3, "kinetic_energy_and_motion": "O 66%, S 19%; turns C₆H₄O₈S₂ groups"}, {"frequency_cm-1": 139, "symmetry": "Au", "allowed_in": "infrared", "gruneisen_parameter": 0.5, "slope_cm-1_per_GPa": 3.0, "kinetic_energy_and_motion": "O 92%; bends C₆H₄O₈S₂ groups"}, {"frequency_cm-1": 149, "symmetry": "Ag", "allowed_in": "Raman", "gruneisen_parameter": 1.4, "slope_cm-1_per_GPa": 8.6, "kinetic_energy_and_motion": "O 88%"}, {"frequency_cm-1": 161, "symmetry": "Au", "allowed_in": "infrared", "gruneisen_parameter": 0.9, "slope_cm-1_per_GPa": 5.7, "kinetic_energy_and_motion": "O 74%"}, {"frequency_cm-1": 178, "symmetry": "Ag", "allowed_in": "Raman", "gruneisen_parameter": 0.93, "slope_cm-1_per_GPa": 6.8, "kinetic_energy_and_motion": "O 69%, C 16%"}, {"frequency_cm-1": 185, "symmetry": "Au", "allowed_in": "infrared", "gruneisen_parameter": 1.2, "slope_cm-1_per_GPa": 9.1, "kinetic_energy_and_motion": "O 74%; shifts H₂O groups"}, {"frequency_cm-1": 190, "symmetry": "Ag", "allowed_in": "Raman", "gruneisen_parameter": 0.49, "slope_cm-1_per_GPa": 3.8, "kinetic_energy_and_motion": "O 65%, C 27%; bends C₆H₄O₈S₂ groups"}, {"frequency_cm-1": 199, "symmetry": "Ag", "allowed_in": "Raman", "gruneisen_parameter": 1.24, "slope_cm-1_per_GPa": 10.0, "kinetic_energy_and_motion": "O 82%"}, {"frequency_cm-1": 216, "symmetry": "Au", "allowed_in": "infrared", "gruneisen_parameter": 0.83, "slope_cm-1_per_GPa": 7.3, "kinetic_energy_and_motion": "O 73%, C 19%; bends C₆H₄O₈S₂ groups"}, {"frequency_cm-1": 240, "symmetry": "Au", "allowed_in": "infrared", "gruneisen_parameter": 1.5, "slope_cm-1_per_GPa": 14.7, "kinetic_energy_and_motion": "O 79%"}, {"frequency_cm-1": 245, "symmetry": "Ag", "allowed_in": "Raman", "gruneisen_parameter": 0.93, "slope_cm-1_per_GPa": 9.3, "kinetic_energy_and_motion": "O 61%, S 20%; bends C₆H₄O₈S₂ groups"}, {"frequency_cm-1": 248, "symmetry": "Ag", "allowed_in": "Raman", "gruneisen_parameter": 1.33, "slope_cm-1_per_GPa": 13.4, "kinetic_energy_and_motion": "O 73%"}, {"frequency_cm-1": 274, "symmetry": "Au", "allowed_in": "infrared", "gruneisen_parameter": 1.43, "slope_cm-1_per_GPa": 15.9, "kinetic_energy_and_motion": "O 62%, Li 18%"}, {"frequency_cm-1": 292, "symmetry": "Au", "allowed_in": "infrared", "gruneisen_parameter": 0.89, "slope_cm-1_per_GPa": 10.6, "kinetic_energy_and_motion": "Li 37%, O 34%, C 17%; bends C₆H₄O₈S₂ groups"}, {"frequency_cm-1": 301, "symmetry": "Ag", "allowed_in": "Raman", "gruneisen_parameter": 1.46, "slope_cm-1_per_GPa": 17.9, "kinetic_energy_and_motion": "O 64%, C 18%; bends C₆H₄O₈S₂ groups"}, {"frequency_cm-1": 324, "symmetry": "Ag", "allowed_in": "Raman", "gruneisen_parameter": 1.3, "slope_cm-1_per_GPa": 17.1, "kinetic_energy_and_motion": "Li 75%"}, {"frequency_cm-1": 333, "symmetry": "Au", "allowed_in": "infrared", "gruneisen_parameter": 1.29, "slope_cm-1_per_GPa": 17.5, "kinetic_energy_and_motion": "O 44%, Li 29%, C 19%; bends C₆H₄O₈S₂ groups"}, {"frequency_cm-1": 344, "symmetry": "Ag", "allowed_in": "Raman", "gruneisen_parameter": 0.46, "slope_cm-1_per_GPa": 6.4, "kinetic_energy_and_motion": "O 45%, Li 26%, C 19%; bends C₆H₄O₈S₂ groups"}, {"frequency_cm-1": 357, "symmetry": "Ag", "allowed_in": "Raman", "gruneisen_parameter": 0.63, "slope_cm-1_per_GPa": 9.2, "kinetic_energy_and_motion": "O 75%; bends C₆H₄O₈S₂ groups"}, {"frequency_cm-1": 359, "symmetry": "Au", "allowed_in": "infrared", "gruneisen_parameter": 0.58, "slope_cm-1_per_GPa": 8.5, "kinetic_energy_and_motion": "O 62%, Li 21%; bends C₆H₄O₈S₂ groups"}, {"frequency_cm-1": 373, "symmetry": "Au", "allowed_in": "infrared", "gruneisen_parameter": 0.75, "slope_cm-1_per_GPa": 11.4, "kinetic_energy_and_motion": "O 55%, Li 31%; bends C₆H₄O₈S₂ groups"}, {"frequency_cm-1": 379, "symmetry": "Au", "allowed_in": "infrared", "gruneisen_parameter": 0.49, "slope_cm-1_per_GPa": 7.6, "kinetic_energy_and_motion": "Li 57%, O 26%"}, {"frequency_cm-1": 385, "symmetry": "Ag", "allowed_in": "Raman", "gruneisen_parameter": 0.75, "slope_cm-1_per_GPa": 11.7, "kinetic_energy_and_motion": "Li 63%, O 27%"}, {"frequency_cm-1": 416, "symmetry": "Au", "allowed_in": "infrared", "gruneisen_parameter": 1.19, "slope_cm-1_per_GPa": 20.2, "kinetic_energy_and_motion": "Li 42%, O 41%"}, {"frequency_cm-1": 426, "symmetry": "Ag", "allowed_in": "Raman", "gruneisen_parameter": 1.18, "slope_cm-1_per_GPa": 20.5, "kinetic_energy_and_motion": "Li 53%, O 36%"}, {"frequency_cm-1": 449, "symmetry": "Ag", "allowed_in": "Raman", "gruneisen_parameter": 0.23, "slope_cm-1_per_GPa": 4.2, "kinetic_energy_and_motion": "C 53%, O 34%; bends C₆H₄O₈S₂ groups"}, {"frequency_cm-1": 459, "symmetry": "Au", "allowed_in": "infrared", "gruneisen_parameter": -0.04, "slope_cm-1_per_GPa": -0.7, "kinetic_energy_and_motion": "C 57%, H 21%, O 21%; bends C₆H₄O₈S₂ groups"}, {"frequency_cm-1": 483, "symmetry": "Au", "allowed_in": "infrared", "gruneisen_parameter": 0.71, "slope_cm-1_per_GPa": 14.0, "kinetic_energy_and_motion": "H 51%, O 25%"}, {"frequency_cm-1": 484, "symmetry": "Ag", "allowed_in": "Raman", "gruneisen_parameter": 0.63, "slope_cm-1_per_GPa": 12.3, "kinetic_energy_and_motion": "H 56%, O 24%; turns H₂O groups"}, {"frequency_cm-1": 498, "symmetry": "Au", "allowed_in": "infrared", "gruneisen_parameter": 0.26, "slope_cm-1_per_GPa": 5.3, "kinetic_energy_and_motion": "O 49%, C 26%; bends C₆H₄O₈S₂ groups"}, {"frequency_cm-1": 509, "symmetry": "Ag", "allowed_in": "Raman", "gruneisen_parameter": 0.38, "slope_cm-1_per_GPa": 7.8, "kinetic_energy_and_motion": "O 43%, H 29%, C 25%; bends C₆H₄O₈S₂ groups"}, {"frequency_cm-1": 538, "symmetry": "Au", "allowed_in": "infrared", "gruneisen_parameter": 0.16, "slope_cm-1_per_GPa": 3.4, "kinetic_energy_and_motion": "O 54%, H 16%; bends C₆H₄O₈S₂ groups"}, {"frequency_cm-1": 543, "symmetry": "Ag", "allowed_in": "Raman", "gruneisen_parameter": 0.32, "slope_cm-1_per_GPa": 7.2, "kinetic_energy_and_motion": "O 68%; bends C₆H₄O₈S₂ groups"}, {"frequency_cm-1": 562, "symmetry": "Ag", "allowed_in": "Raman", "gruneisen_parameter": 0.09, "slope_cm-1_per_GPa": 2.1, "kinetic_energy_and_motion": "O 57%, S 17%; bends C₆H₄O₈S₂ groups"}, {"frequency_cm-1": 564, "symmetry": "Au", "allowed_in": "infrared", "gruneisen_parameter": 0.29, "slope_cm-1_per_GPa": 6.7, "kinetic_energy_and_motion": "O 66%; bends C₆H₄O₈S₂ groups"}, {"frequency_cm-1": 607, "symmetry": "Ag", "allowed_in": "Raman", "gruneisen_parameter": 0.17, "slope_cm-1_per_GPa": 4.3, "kinetic_energy_and_motion": "O 36%, C 34%, S 21%; bends C₆H₄O₈S₂ groups"}, {"frequency_cm-1": 622, "symmetry": "Ag", "allowed_in": "Raman", "gruneisen_parameter": 0.75, "slope_cm-1_per_GPa": 19.0, "kinetic_energy_and_motion": "H 77%; turns H₂O groups"}, {"frequency_cm-1": 624, "symmetry": "Au", "allowed_in": "infrared", "gruneisen_parameter": 0.63, "slope_cm-1_per_GPa": 16.1, "kinetic_energy_and_motion": "H 52%, O 22%, S 21%"}, {"frequency_cm-1": 669, "symmetry": "Ag", "allowed_in": "Raman", "gruneisen_parameter": 0.23, "slope_cm-1_per_GPa": 6.3, "kinetic_energy_and_motion": "C 33%, O 32%, H 19%; bends C₆H₄O₈S₂ groups"}, {"frequency_cm-1": 674, "symmetry": "Au", "allowed_in": "infrared", "gruneisen_parameter": 0.19, "slope_cm-1_per_GPa": 5.1, "kinetic_energy_and_motion": "C 30%, H 26%, S 24%; bends C₆H₄O₈S₂ groups"}, {"frequency_cm-1": 690, "symmetry": "Au", "allowed_in": "infrared", "gruneisen_parameter": 0.18, "slope_cm-1_per_GPa": 5.1, "kinetic_energy_and_motion": "C 63%; bends C₆H₄O₈S₂ groups"}, {"frequency_cm-1": 731, "symmetry": "Ag", "allowed_in": "Raman", "gruneisen_parameter": 0.09, "slope_cm-1_per_GPa": 2.6, "kinetic_energy_and_motion": "C 76%, H 21%; bends C₆H₄O₈S₂ groups"}, {"frequency_cm-1": 745, "symmetry": "Ag", "allowed_in": "Raman", "gruneisen_parameter": 0.14, "slope_cm-1_per_GPa": 4.3, "kinetic_energy_and_motion": "C 68%"}, {"frequency_cm-1": 750, "symmetry": "Au", "allowed_in": "infrared", "gruneisen_parameter": 0.63, "slope_cm-1_per_GPa": 19.4, "kinetic_energy_and_motion": "H 89%; turns H₂O groups"}, {"frequency_cm-1": 787, "symmetry": "Ag", "allowed_in": "Raman", "gruneisen_parameter": 0.73, "slope_cm-1_per_GPa": 23.3, "kinetic_energy_and_motion": "H 89%; bends C₆H₄O₈S₂ groups"}, {"frequency_cm-1": 835, "symmetry": "Au", "allowed_in": "infrared", "gruneisen_parameter": 0.24, "slope_cm-1_per_GPa": 8.3, "kinetic_energy_and_motion": "C 41%, O 39%, H 18%"}, {"frequency_cm-1": 877, "symmetry": "Au", "allowed_in": "infrared", "gruneisen_parameter": 0.81, "slope_cm-1_per_GPa": 28.9, "kinetic_energy_and_motion": "H 87%; bends C₆H₄O₈S₂ groups"}, {"frequency_cm-1": 887, "symmetry": "Ag", "allowed_in": "Raman", "gruneisen_parameter": 0.04, "slope_cm-1_per_GPa": 1.6, "kinetic_energy_and_motion": "H 68%, C 31%; bends C₆H₄O₈S₂ groups"}, {"frequency_cm-1": 894, "symmetry": "Au", "allowed_in": "infrared", "gruneisen_parameter": 0.02, "slope_cm-1_per_GPa": 0.8, "kinetic_energy_and_motion": "H 68%, C 30%; bends C₆H₄O₈S₂ groups"}, {"frequency_cm-1": 909, "symmetry": "Ag", "allowed_in": "Raman", "gruneisen_parameter": 0.78, "slope_cm-1_per_GPa": 28.9, "kinetic_energy_and_motion": "H 90%; turns H₂O groups"}, {"frequency_cm-1": 983, "symmetry": "Ag", "allowed_in": "Raman", "gruneisen_parameter": 0.14, "slope_cm-1_per_GPa": 5.7, "kinetic_energy_and_motion": "C 55%, O 43%"}, {"frequency_cm-1": 1025, "symmetry": "Au", "allowed_in": "infrared", "gruneisen_parameter": 0.06, "slope_cm-1_per_GPa": 2.5, "kinetic_energy_and_motion": "O 81%; stretches S–O symmetrically"}, {"frequency_cm-1": 1080, "symmetry": "Ag", "allowed_in": "Raman", "gruneisen_parameter": 0.1, "slope_cm-1_per_GPa": 4.5, "kinetic_energy_and_motion": "O 53%, C 25%, S 21%; stretches S–O symmetrically"}, {"frequency_cm-1": 1111, "symmetry": "Au", "allowed_in": "infrared", "gruneisen_parameter": 0.07, "slope_cm-1_per_GPa": 3.1, "kinetic_energy_and_motion": "C 51%, H 38%"}, {"frequency_cm-1": 1140, "symmetry": "Au", "allowed_in": "infrared", "gruneisen_parameter": 0.03, "slope_cm-1_per_GPa": 1.2, "kinetic_energy_and_motion": "O 56%, S 42%; stretches S–O antisymmetrically"}, {"frequency_cm-1": 1157, "symmetry": "Ag", "allowed_in": "Raman", "gruneisen_parameter": 0.04, "slope_cm-1_per_GPa": 1.7, "kinetic_energy_and_motion": "O 56%, S 41%; stretches S–O antisymmetrically"}, {"frequency_cm-1": 1222, "symmetry": "Au", "allowed_in": "infrared", "gruneisen_parameter": 0.13, "slope_cm-1_per_GPa": 6.2, "kinetic_energy_and_motion": "C 56%, H 26%, O 16%"}, {"frequency_cm-1": 1231, "symmetry": "Ag", "allowed_in": "Raman", "gruneisen_parameter": 0.03, "slope_cm-1_per_GPa": 1.7, "kinetic_energy_and_motion": "H 75%, C 18%; bends C₆H₄O₈S₂ groups"}, {"frequency_cm-1": 1248, "symmetry": "Au", "allowed_in": "infrared", "gruneisen_parameter": 0.03, "slope_cm-1_per_GPa": 1.5, "kinetic_energy_and_motion": "O 51%, S 42%; stretches S–O antisymmetrically"}, {"frequency_cm-1": 1256, "symmetry": "Ag", "allowed_in": "Raman", "gruneisen_parameter": 0.04, "slope_cm-1_per_GPa": 2.2, "kinetic_energy_and_motion": "O 50%, S 38%; stretches S–O antisymmetrically"}, {"frequency_cm-1": 1316, "symmetry": "Au", "allowed_in": "infrared", "gruneisen_parameter": 0.16, "slope_cm-1_per_GPa": 8.7, "kinetic_energy_and_motion": "C 71%, H 26%; stretches C–C antisymmetrically"}, {"frequency_cm-1": 1317, "symmetry": "Ag", "allowed_in": "Raman", "gruneisen_parameter": 0.15, "slope_cm-1_per_GPa": 8.3, "kinetic_energy_and_motion": "C 68%, O 25%; stretches C–O"}, {"frequency_cm-1": 1412, "symmetry": "Au", "allowed_in": "infrared", "gruneisen_parameter": 0.13, "slope_cm-1_per_GPa": 7.7, "kinetic_energy_and_motion": "C 85%; stretches C–C antisymmetrically"}, {"frequency_cm-1": 1433, "symmetry": "Ag", "allowed_in": "Raman", "gruneisen_parameter": 0.24, "slope_cm-1_per_GPa": 13.8, "kinetic_energy_and_motion": "H 71%, C 24%; bends C₆H₄O₈S₂ groups"}, {"frequency_cm-1": 1450, "symmetry": "Au", "allowed_in": "infrared", "gruneisen_parameter": 0.14, "slope_cm-1_per_GPa": 8.5, "kinetic_energy_and_motion": "C 66%, H 26%"}, {"frequency_cm-1": 1556, "symmetry": "Au", "allowed_in": "infrared", "gruneisen_parameter": 0.13, "slope_cm-1_per_GPa": 8.5, "kinetic_energy_and_motion": "H 50%, C 46%"}, {"frequency_cm-1": 1632, "symmetry": "Ag", "allowed_in": "Raman", "gruneisen_parameter": 0.09, "slope_cm-1_per_GPa": 6.0, "kinetic_energy_and_motion": "C 84%; stretches C–C"}, {"frequency_cm-1": 1642, "symmetry": "Ag", "allowed_in": "Raman", "gruneisen_parameter": 0.11, "slope_cm-1_per_GPa": 7.3, "kinetic_energy_and_motion": "C 86%; stretches C–C"}, {"frequency_cm-1": 1671, "symmetry": "Ag", "allowed_in": "Raman", "gruneisen_parameter": -0.02, "slope_cm-1_per_GPa": -1.1, "kinetic_energy_and_motion": "H 88%; bends H₂O groups"}, {"frequency_cm-1": 1681, "symmetry": "Au", "allowed_in": "infrared", "gruneisen_parameter": -0.01, "slope_cm-1_per_GPa": -0.8, "kinetic_energy_and_motion": "H 93%; bends H₂O groups"}, {"frequency_cm-1": 3181, "symmetry": "Au", "allowed_in": "infrared", "gruneisen_parameter": -0.54, "slope_cm-1_per_GPa": -70.1, "kinetic_energy_and_motion": "H 94%; stretches O–H"}, {"frequency_cm-1": 3194, "symmetry": "Ag", "allowed_in": "Raman", "gruneisen_parameter": -0.05, "slope_cm-1_per_GPa": -6.1, "kinetic_energy_and_motion": "H 92%; stretches C–H"}, {"frequency_cm-1": 3194, "symmetry": "Au", "allowed_in": "infrared", "gruneisen_parameter": 0.04, "slope_cm-1_per_GPa": 4.8, "kinetic_energy_and_motion": "H 92%; stretches C–H"}, {"frequency_cm-1": 3194, "symmetry": "Ag", "allowed_in": "Raman", "gruneisen_parameter": -0.44, "slope_cm-1_per_GPa": -57.3, "kinetic_energy_and_motion": "H 93%; stretches O–H"}, {"frequency_cm-1": 3420, "symmetry": "Ag", "allowed_in": "Raman", "gruneisen_parameter": -0.31, "slope_cm-1_per_GPa": -43.6, "kinetic_energy_and_motion": "H 94%; stretches O–H"}, {"frequency_cm-1": 3427, "symmetry": "Au", "allowed_in": "infrared", "gruneisen_parameter": -0.3, "slope_cm-1_per_GPa": -42.3, "kinetic_energy_and_motion": "H 94%; stretches O–H"}, {"frequency_cm-1": 3550, "symmetry": "Au", "allowed_in": "infrared", "gruneisen_parameter": -0.15, "slope_cm-1_per_GPa": -21.0, "kinetic_energy_and_motion": "H 95%; stretches O–H"}, {"frequency_cm-1": 3551, "symmetry": "Ag", "allowed_in": "Raman", "gruneisen_parameter": -0.15, "slope_cm-1_per_GPa": -20.9, "kinetic_energy_and_motion": "H 95%; stretches O–H"}], "bulk_modulus_GPa": 25, "percent_change_of_axes_for_1_percent_of_volume": {"a": 0.41, "b": 0.27, "c": 0.24}}, "structure": {"cell": {"a": 4.686, "b": 7.057, "c": 8.341, "alpha": 92.62, "beta": 95.51, "gamma": 101.29}, "sites": [["Li", "2i", 0.1804, 0.3529, 0.4726], ["H", "2i", 0.0032, 0.0753, 0.2818], ["H", "2i", 0.2344, 0.9757, 0.6078], ["H", "2i", 0.3348, 0.8078, 0.9541], ["H", "2i", 0.3718, 0.7324, 0.6853], ["C", "2i", 0.4065, 0.6729, 0.9729], ["C", "2i", 0.4048, 0.5984, 0.1241], ["C", "2i", 0.5022, 0.5744, 0.8471], ["O", "2i", 0.11, 0.8623, 0.6471], ["O", "2i", 0.0796, 0.5903, 0.3586], ["O", "2i", 0.1892, 0.8893, 0.2162], ["O", "2i", 0.4387, 0.2068, 0.5987], ["O", "2i", 0.5074, 0.641, 0.6972], ["S", "2i", 0.298, 0.7291, 0.2853]], "relaxed_in": "r²SCAN+rVV10", "starting_structure": "a measured one from the Crystallography Open Database"}, "ground_state": {"method": "r²SCAN+rVV10", "program": "dft", "energy_above_hull_meV_per_atom": 126, "magnetic_order": "none"}, "notes_on_the_results": {"notes": ["In its harmonic spectrum, by frozen waves, a mode at Γ or on the zone's boundary is too soft, beside the calculation's noise, to be sure of its frequency or that it's real."]}, "run_times": {"this_property": ["r²SCAN+rVV10 relaxation in a fixed cell, 11 runs (28 atoms, 160 k-points): from 20 s (1 step) to 52 s (9 steps) on 16 vCPUs (AMD EPYC), summing to 7.4 min.", "r²SCAN+rVV10 finite-difference Γ-point phonons with their ground state, 3 runs (28 atoms, 40 k-points): 4.5 to 11 min each on 16 vCPUs, summing to 22 min.", "Together these used 7.9 vCPU-hours."]}}